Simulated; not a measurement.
{"fragment": "H", "formula": "H", "covered_by": "B*, 24 in the cell, or 23.8 a nm²", "face": "Rh(111)", "about": "Part of a network of reactions for the thermal atomic layer deposition of Rh on itself. The slab was cut from the crystal at rev-vdW-DF2's lattice (a = 3.811 Å), and is 6.6 Å thick, with its lowest 50% of atoms held. In rev-vdW-DF2's tests of this slab with Cl, CO and an adatom, a finer k-mesh than the energies' moved an energy of adsorption by up to 0.01 eV (0.6%), a wider cell (where the site was the same) by 0.04 eV (2.1%), and more held layers by 0.06 eV (3.0%), where the percentages are of those energies' mean size. The clean slab has no moment in rev-vdW-DF2, but r²SCAN+rVV10 has a magnetic state that is 3 meV an atom lower, which isn't used.", "method": "Plane-wave PAW DFT in our DFT code. rev-vdW-DF2 made the structures and vibrations, from starts that learned potentials proposed, and r²SCAN+rVV10, optB88-vdW and RPBE are single points on those structures. optB88-vdW is close kin to rev-vdW-DF2, so their agreement shows little. RPBE has no dispersion, so it binds large fragments too weakly, to the slab and to each other. A star marks what is adsorbed. Energies are electronic, with no zero-point energy unless they say so. PET-MAD ran with D3 dispersion. The slab is Rh64, with its lowest 32 atoms held, in a cell of 1.01 nm² by 25 Å, with a dipole correction. Its k-mesh is 2×2 shifted for structures and 3×3 shifted for energies, which are extrapolated from a Gaussian smearing of 0.2 eV. Each energy had a search for lower electronic states. rev-vdW-DF2's also tested for a magnet, and the other methods have spin only where it found one. In a bond or a structure the slab's atoms are marked (s) and the layer's (l), and z is from the slab's highest atom under the layer alone. Atoms count as bonded within 1.22 times the sum of their covalent radii plus 0.1 Å, and hollows of different stacking aren't told apart. Wavenumbers are with the slab held still, so by the reduced mass the stretch of a bond to one of its atoms is too low, by up to about half where that atom is much the lighter. The layer is held still too, so the stretch of a heavy atom's bond to one of its light atoms can be several times too low. The layer serves as the surface. Its atoms stay near their places in the lowest arrangement found in which all touch the slab, and none of the slab's moves by over about 1.8 Å. Each energy is taken against that layer alone. Whatever the equation names is added to the whole layer. Whether such a layer would form, or last at a process's temperature, isn't tested here.", "the_layer_alone_in_rev-vdW-DF2": {"copies_by_their_bonds": {"B to 3 Rh": 8, "B to 6 Rh": 6, "B to 4 Rh": 4, "B to 2 Rh": 3, "B to 5 Rh": 2, "B to 1 Rh": 1}, "contacts_of_bonding_length_between_copies": {"B–B": 23}, "copies_under_a_slab_atom": 8, "it_rebuilds_the_face": "It moves atoms of the slab by up to about 1.7 Å."}, "known_errors": ["Against 9 binding energies of H, O and small molecules on Ru, Rh and Ir, derived from measurements, the mean absolute error was 0.33 eV (29% of the mean size) in rev-vdW-DF2, 0.49 (43%) in r²SCAN+rVV10, 0.33 (29%) in optB88-vdW and 0.29 (25%) in RPBE. In rev-vdW-DF2, all of them were too strong. RPBE's error is mostly that of NH₃ and two alkanes, which it binds too weakly or not at all. In rev-vdW-DF2, 7 differences between them of over 0.2 eV (0.61 on average) were 25% off, and 100% had the right sign. So rev-vdW-DF2 missed our pass mark (0.2 eV and 25%, with differences under 50% off and 85% right in sign). Trends between faces are barely tested. No measured case had a halogen, a precursor or a large ligand, or was on Mo or a compound.", "That check is of clean faces. Among spectators only two values were checked, water's binding among O on Ru and CO's barrier to burning among O on Rh (with 0.44 of a layer, against the measured 0.5), and the mean absolute error was 0.18 eV (20% of the mean size) in rev-vdW-DF2, 0.33 (37%) in r²SCAN+rVV10, 0.18 (21%) in optB88-vdW and 0.27 (30%) in RPBE. These are too few for a pass.", "A lower arrangement may exist. A fragment that is no step's reactant has seldom had such a start.", "Of 161 random states and tops on covered faces, a search twice as long from another seed found one lower by over 0.1 eV for 29 (18%), by 1.12 eV at most, and only a higher one for 25. It found one for 1 of the 2 that had none.", "In 14 random cases with no spin in the narrower cells, VASP's r²SCAN+rVV10 gave the saddles' heights over their two ends within 0.008 eV of this program's on average (1.0% of their mean size), and 0.04 eV at worst."], "search": "The learned potential PET-MAD relaxed 32 starts. Another learned potential relaxed the lowest again, with more starts. DFT relaxed 3 of the proposed structures.", "reaction": "0.5 H2(g) → H*", "its_energy_eV": {"covered": {"r²SCAN+rVV10": -0.7, "optB88-vdW": -0.73, "RPBE": -0.68, "signs": "agree"}, "clean": {"rev-vdW-DF2": -0.52, "r²SCAN+rVV10": -0.64, "optB88-vdW": -0.46, "RPBE": -0.37}}, "rise_from_the_clean_face_eV": {"rev-vdW-DF2": -0.19, "r²SCAN+rVV10": -0.07, "optB88-vdW": -0.27, "RPBE": -0.3, "range": "0.23 eV, 111% of their mean size (0.20 eV without RPBE)", "signs": "agree"}, "in_rev-vdW-DF2": {"bonded": "H to 1 B", "bonded_on_the_clean_face": "H to 3 Rh", "bonds_to_the_slab_Å": {"H1–B(l)": [1.21]}, "bader_charge_e": -0.51, "work_function_eV": {"the_layer_alone": 5.39, "with_it": 5.42}, "wavenumbers_cm-1": "696 740 2400", "structure_Å": "H1 0.00 0.00 2.64; B(l) -0.10 0.26 1.47"}, "doubts": ["Some of these results are doubtful; see the notes after them."], "notes_on_the_results": {"doubts": ["H* moves distant atoms of the slab or the layer by up to 1.25 Å, so its energy may include a change of the face itself."]}, "run_times": ["a search for a fragment's layers with the learned potential PET-MAD (88 atoms): 3,239 s on 16 vCPUs (AMD EPYC).", "anneals by molecular dynamics, and relaxations with a learned potential, and not DFT (88 atoms): 125 s on one shared H100.", "relaxations with a learned potential, and not DFT, 2 runs (88 to 89 atoms): 2 to 6 s each on one shared H100.", "rev-vdW-DF2 relaxation of a slab in our DFT code, 8 runs (88 to 89 atoms): 74 to 268 s each on 16 vCPUs (AMD EPYC, Intel Xeon).", "rev-vdW-DF2 single point on a slab in our DFT code, with a search for lower electronic states, 6 runs (88 to 89 atoms): 28 to 498 s each on 16 vCPUs (AMD EPYC, Intel Xeon).", "a search for a fragment's poses with the learned potential PET-MAD (89 atoms): 162 s on 16 vCPUs (AMD EPYC).", "r²SCAN+rVV10 single point on a slab in our DFT code, with a search for lower electronic states, 3 runs (88 to 89 atoms): 166 to 440 s each on 16 vCPUs (AMD EPYC, Intel Xeon).", "optB88-vdW single point on a slab in our DFT code, with a search for lower electronic states, 3 runs (88 to 89 atoms): 68 to 130 s each on 16 vCPUs (Intel Xeon).", "RPBE single point on a slab in our DFT code, with a search for lower electronic states, 3 runs (88 to 89 atoms): 68 to 175 s each on 16 vCPUs (Intel Xeon).", "rev-vdW-DF2 force constants of an adsorbate by finite differences in our DFT code (89 atoms): 579 s on 16 vCPUs (Intel Xeon)."]}